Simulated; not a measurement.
{"formula": "K2PaSb2Se6", "space_group": "C2/m", "property": "magnetic ground state among collinear orders", "method": {"name": "r²SCAN+rVV10", "program": "dft", "known_error": "On compounds of Ce, Yb and the actinides in our tests, it told rightly whether a magnet has a net moment or is an antiferromagnet in 29 of 41, and gave moments to 30 of 43 that have no magnetic order. Its competing phases and elements may have used any of our builds. Put on one zero, their energies agreed within 0.13 meV per atom in nine of ten, but about one magnetic run in fifty ended in another state."}, "notes": ["The moments are spins alone, and a site's is that within a sphere whose radius is about 0.4 of its atom's shortest bond.", "The values with spin–orbit coupling rest on a further run, with no atom moved and the spins started along c. All the others leave it out.", "Few compounds of Pa have been made, so a missing competing phase is likelier than usual.", "A partly filled 5f shell has several states in r²SCAN, and a calculation can end in one that is up to 0.1 eV per atom above the lowest, with another gap and another ranking of the magnetic orders.", "The moments on protactinium are the spins alone, without the orbital moment, which opposes the spin and is usually as large or larger. The real moments on protactinium, and their order, may be quite different, or they may vanish.", "The fillings of the 5f orbitals in these states weren't compared, so some of the difference between them may not be a coupling of the spins.", "r²SCAN puts the filled 5f levels of protactinium too high and the empty ones too low, so the real gap may be much wider than r²SCAN's.", "With spin–orbit coupling a gap in r²SCAN+rVV10 is usually too narrow, so it needn't be nearer the real one than the gap without."], "caution": "Some of these results are doubtful; see the notes after them.", "values": {"magnetic_order": "antiferromagnetic", "kind_of_order_is_decided_in_this_method": true, "net_moment_μB_per_formula_unit": 0.0, "site_moments_μB": {"Pa": [0.98, -0.98]}, "with_spin_orbit": {"sizes_of_spin_moments_μB": {"Pa": 0.89}}, "without_it_on_the_same_k_points": {"sizes_of_spin_moments_μB": {"Pa": 0.98}}, "list_of_orders": [{"order": "the ground state's order (spins opposed in all of the Pa–Pa pairs at 7.22 Å, half at 7.24 Å and none at 8.06 Å)", "energy_meV_per_magnetic_atom": -99}, {"order": "spins opposed in all of the Pa–Pa pairs at 7.22 Å, half at 7.24 Å and all at 8.06 Å", "energy_meV_per_magnetic_atom": -99}, {"order": "spins opposed in none of the Pa–Pa pairs at 7.22 Å, all at 7.24 Å and all at 8.06 Å", "energy_meV_per_magnetic_atom": -0.2}, {"order": "spins opposed in none of the Pa–Pa pairs at 7.22 Å, all at 7.24 Å and none at 8.06 Å", "energy_meV_per_magnetic_atom": -0.2}, {"order": "parallel spins", "energy_meV_per_magnetic_atom": 0}]}, "structure": {"cell": {"a": 7.212, "b": 12.533, "c": 8.072, "beta": 107.9}, "sites": [["K", "4g", 0, 0.1678, 0], ["Pa", "2c", 0, 0, 0.5], ["Sb", "4h", 0, 0.3313, 0.5], ["Se", "4i", 0.2606, 0, 0.2944], ["Se", "8j", 0.2362, 0.1667, 0.7057]], "relaxed_in": "r²SCAN+rVV10", "starting_structure": "a calculated one from the Alexandria database"}, "ground_state": {"method": "r²SCAN+rVV10", "program": "dft", "energy_above_hull_meV_per_atom": 39}, "notes_on_the_results": {"notes": ["By their coarse meshes of k-points, the list's energies can be several meV off.", "Spins are opposed in all of the Pa–Pa pairs at 7.21 Å and in half at 7.23 Å. The spins form alternating (110) layers, 6.0 Å apart. With its spins parallel, the net moment is 1.00 μB per formula unit, which counts the spin outside the spheres too.", "This is the lowest state found from seven collinear starts. The list's distances and energies, per Pa, are from rougher runs with fewer k-points, on the structure relaxed from parallel spins. With the two compared states relaxed and with the full k-points, this state lies 100 meV per Pa below parallel spins. The list leaves out further states, from 0.0 up.", "The ground state's band edges weren't searched for again with spin–orbit coupling, so its gap with that may be too wide."]}}